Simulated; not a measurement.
{"formula": "Pr2Re3Si5", "space_group": "P4/mnc", "property": "orbital make-up of the electronic states", "method": {"name": "r²SCAN, with Löwdin's projections of the states", "program": "our DFT code", "known_error": "In our tests on 61 crystals, our DFT code and VASP agreed within 0.05 eV on a centre and 1 point on a share nine times in ten, but another choice of orbitals often changes a share by 10 to 60% of itself, and typically moves a centre by 0.1 eV, or by 0.3 for an early metal's d and 0.7 for a metal's p."}, "notes": ["Our DFT code projects the states on free atoms' orbitals, made orthogonal by Löwdin's method, and our own script averages over energy, so counts and shares are approximate.", "A shell's centre is the mean energy of the middle 80% of its filled states, over all its element's atoms, and its marks are the means around their 10% and 90% points. Its count includes its share of the bonds, so a formally empty shell has one too.", "Energies are from the Fermi level, and states are counted down to −12 eV, or −17 for Pr 5d and Si 3p. A shell may have gaps between its marks, so its centre is a mean and needn't be a level. Weight in a distant band can pull a mark far out, and the centre too.", "Densities of states are of both spins, and are converged to about 5%, except beside narrow peaks and in dips. Those at the Fermi level are averaged over about 0.1 eV, so beside a steep edge they take in its tail.", "The rest of the states lies in shells that aren't named, such as most elements' outer s, or in no orbital, as between the atoms. Most metals' empty p shells aren't projected on, so their neighbours' counts and shares take in part of that weight.", "The d shell of Pr is wide enough to take in part of the neighbours' states, so its weight in the filled states and at the Fermi level can be too high.", "These states are calculated without spin–orbit coupling, which would split Re 5d.", "The remaining notes are on the crystal's structure and ground state.", "Pr is calculated as trivalent, with its 4f electrons held in the core, so their moment and levels are left out. Its PAW file is pslibrary's, regenerated with an added f projector that was set by agreement with VASP.", "The ground state's values with spin–orbit coupling are our DFT code's without it, plus the changes that VASP finds in r²SCAN, since our DFT code can't add it with our PAW files that hold 4f electrons in the core."], "structure": {"cell": {"a": 11.006, "c": 5.772}, "sites": [["Pr", "8h", 0.0773, 0.2361, 0], ["Re", "4d", 0, 0.5, 0.25], ["Re", "8h", 0.3508, 0.6262, 0], ["Si", "4e", 0, 0, 0.2742], ["Si", "8g", 0.171, 0.671, 0.25], ["Si", "8h", 0.1826, 0.4784, 0]], "relaxed_in": "r²SCAN", "starting_structure": "a calculated one from the Materials Project"}, "values": {"filled_shells": {"Pr 5d": {"electrons_per_atom": 2.4, "centre_eV": -2.79, "lower_mark_eV": -7.5, "upper_mark_eV": -0.6}, "Re 5d": {"electrons_per_atom": 6.2, "centre_eV": -2.59, "lower_mark_eV": -5.9, "upper_mark_eV": -0.7}, "Si 3p": {"electrons_per_atom": 2.7, "centre_eV": -3.79, "lower_mark_eV": -7.7, "upper_mark_eV": -1.2}}, "states_at_the_fermi_level_per_eV_per_atom": 0.37, "mean_states_per_eV_per_atom_in_ranges_from_the_fermi_level": {"−1.5 to 0 eV": 0.65, "−0.3 to 0 eV": 0.42, "0 to 0.3 eV": 0.44, "0 to 1.5 eV": 0.36}, "shares_at_the_fermi_level_percent": {"Re 5d": 55, "Pr 5d": 20, "Si 3p": 16, "the rest": 9}, "states_at_the_fermi_level_per_eV_per_atom_of_its_element": {"Pr 5d": 0.37, "Re 5d": 0.68, "Si 3p": 0.12}}, "ground_state": {"method": "r²SCAN", "program": "our DFT code", "energy_above_hull_meV_per_atom": 3, "magnetic_order_without_4f_moments": "none"}, "notes_on_the_results": {"notes": ["Within 1.5 eV of the Fermi level the density of states, per eV and atom and averaged over about 0.1 eV, is highest (0.91) at −1.40 eV. Within 1.5 eV of the Fermi level it is lowest (0.19) at +1.35 eV."]}, "run_times": {"this_property": ["Our DFT code, r²SCAN single point with density of states (40 atoms, 96 k-points, 432-point k-mesh for the density of states): 2.2 min on 16 vCPUs (AMD EPYC)."]}}